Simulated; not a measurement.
{"formula": "Mg3Zn3As4", "space_group": "Cm", "property": "band gap under pressure", "method": {"name": "r²SCAN, from cells of slightly less and more volume with the shape and atoms relaxed, at 0 K", "program": "dft", "known_error": "In our tests of r²SCAN on nine mostly stiff crystals without moments, the gap's dE/d ln V was on average 1.0 eV from the measured one and its dE/dP 7 meV per GPa, though a soft crystal's error per GPa can be many times that."}, "structure": {"cell": {"a": 14.36, "b": 4.204, "c": 7.336, "beta": 99.7}, "sites": [["Mg", "2a", 0, 0, 0], ["Mg", "2a", 0.1414, 0, 0.3917], ["Mg", "2a", 0.4977, 0, 0.5275], ["Zn", "2a", 0.3528, 0, 0.1363], ["Zn", "2a", 0.6594, 0, 0.8981], ["Zn", "2a", 0.848, 0, 0.6285], ["As", "2a", 0.1819, 0, 0.0656], ["As", "2a", 0.4167, 0, 0.8217], ["As", "2a", 0.6788, 0, 0.5797], ["As", "2a", 0.9277, 0, 0.3213]], "relaxed_in": "r²SCAN", "starting_structure": "a calculated one from the Alexandria database"}, "values": {"gap_slope_with_pressure_meV_per_GPa": 50.8, "gap_slope_with_log_volume_eV": -2.88, "least_direct_gap_slope_with_log_volume_eV": -2.88, "hydrostatic_bulk_modulus_GPa": 56.8}, "ground_state": {"method": "r²SCAN", "program": "dft", "energy_above_hull_meV_per_atom": 69, "band_gap_eV": 0.71, "magnetic_order": "none"}, "notes_on_the_results": {"notes": ["With 2% less and more volume (steps of 0.02 in ln V), and the shape and atoms relaxed, the pressure changes by +1.18 and −1.09 GPa, which is a bulk modulus of 56.8 GPa. Each 1% of volume changes a by 0.43%, b by 0.28% and c by 0.29%, and the angles too.", "The r²SCAN gap changes by +57 meV when squeezed and by −59 meV when stretched, so dE/d ln V is −2.88 eV and dE/dP is 50.8 meV per GPa.", "The gap stays direct, so the least direct gap has nearly the same slope.", "The remaining notes are on the crystal's structure and ground state.", "At its size, the gap in r²SCAN is typically 20 to 40% too narrow, by our tests, and can be under half the real one."]}, "run_times": {"this_property": ["r²SCAN relaxation in a fixed cell, 9 runs (10 atoms, 200 k-points): from 12 s (2 steps) to 39 s (5 steps) on 16 vCPUs, summing to 3.4 min.", "r²SCAN single point with band energies, 3 runs (10 atoms, 120 k-points): from 16 s (bands at 29 k-points) to 41 s (bands at 47 k-points) on 4 vCPUs, summing to 94 s.", "Together these used 60 vCPU-minutes."]}}